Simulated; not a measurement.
{"formula": "Ag6Au5In", "space_group": "Immm", "property": "Bader charges", "method": {"name": "r²SCAN, with Bader's analysis of the density", "program": "our DFT code", "known_error": "In our tests on over 100 crystals, our DFT code's and VASP's mean charges of an element differed by 0.01 e in the median, and by about 0.3 e at most, in perchlorates, where our DFT code's match a calculation with all the electrons."}, "notes": ["Sites are numbered by element in the order of the structure's list, and are given only where an element's atoms differ by 0.05 e or more.", "A Bader charge is not an oxidation state: in a salt it's usually smaller, and in an alloy it also counts how the atoms share the space.", "Our own script averages the atoms' charges, and gives any maximum of the density on a bond between two like atoms of a non-metal or metalloid to those atoms.", "Electrons between the atoms, as in an electride, count as an atom's unless the density has a maximum there.", "The values leave out spin–orbit coupling."], "structure": {"cell": {"a": 4.118, "b": 8.375, "c": 12.313}, "sites": [["Ag", "4g", 0, 0.2431, 0], ["Ag", "8l", 0, 0.2535, 0.3323], ["Au", "2b", 0, 0.5, 0.5], ["Au", "4i", 0, 0, 0.1684], ["Au", "4j", 0.5, 0, 0.3353], ["In", "2c", 0.5, 0.5, 0]], "relaxed_in": "r²SCAN", "starting_structure": "a calculated one from the Alexandria database"}, "values": {"mean_charges_e": {"Ag": 0.14, "Au": -0.31, "In": 0.67}, "charges_of_unlike_sites_e": {"Au1": -0.24, "Au2": -0.24, "Au3": -0.41}, "mean_basin_volumes_Å3": {"Ag": 16.3, "Au": 19.5, "In": 16.8}}, "ground_state": {"method": "r²SCAN", "program": "our DFT code", "energy_above_hull_meV_per_atom": 12, "magnetic_order": "none"}, "run_times": {"this_property": ["Our DFT code, r²SCAN single point with Bader charges (12 atoms, 384 k-points): 44 s on 4 vCPUs (AMD EPYC)."]}}